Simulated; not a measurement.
{"reaction": "[TaO(OH)₃(H₂O)₂] + CH₃O₃S⁻ + H⁺ ⇌ [Ta(CH₃O₃S)(OH)₄(H₂O)] + H₂O", "what": "Exchange of hydroxide, oxide or water for CH₃O₃S⁻, and a proton, to give Ta(V) with 1 × methanesulfonate, at a net charge of 0", "ligand": {"name": "methanesulfonate", "as_a_neutral_molecule": "CH₄O₃S", "SMILES_without_its_movable_protons,_and_with_its_donors_numbered": "[O-:1]S(C)(=[O:2])=[O:3]"}, "about": "An equilibrium in water at 25 °C and infinite dilution, of the sort that decides what wet etches, cleans and polishes dissolve and keep in solution. A complex here has one central atom, and is given in its lowest form found, with whatever number of bound waters that has. Ions and ligands are crossed to fill series, so many of these species would really precipitate, polymerise or react further, or form too slowly to be seen, and none of that is considered.", "series": ["Exchange of hydroxide, oxide or water for CH₃O₃S⁻, and a proton, to give M(V) with 1 × methanesulfonate, at a net charge of 0", "Exchange of hydroxide, oxide or water for L, with a charge of −1, and a proton, to give Ta(V) with 1 × L, at a net charge of 0", "Exchange of hydroxide, oxide or water for CH₃O₃S⁻, and a proton, to give Ta(V) with n × methanesulfonate, at a net charge of 0", "Exchange of hydroxide, oxide or water for CH₃O₃S⁻, and a proton, to give Ta(V) with 1 × methanesulfonate, at a net charge of q"], "method": {"solvent": "There are two models of the water, both inside a continuum. The fuller one gives each solute 12 explicit outer waters, beyond any that are bound to its centre. The other has no outer waters. The continuum has no hydrogen bonds, and hydrates small or highly charged ions too weakly, so without outer waters a reaction that neutralises charge is often too favourable by many powers of ten.", "structures": "The learned potential OrbMol-v2, with a cheap continuum and corrections from DFT, searched the number of bound waters, the donors, the protons' places, the shape and the conformation. The lowest forms were then relaxed in B3LYP-D4 by PySCF, in C-PCM water with SMD's radii, with def2-SVP on H to F, def2-TZVP on heavier atoms (less the main groups' f functions), and diffuse functions on N, chalcogens and halogens. They were ranked by their free energy in ωB97M-V, the main method, less 8 kJ/mol for each bound water, which is our estimate of its gain from outer waters. The lowest was given outer waters, as were any close second and any likely form with one or two more bound waters, which may last only among outer ones. The lowest of those was then taken, by that method and the potential's vibrations, or by DFT's own where those were in doubt. It's used in every method. The model with no outer waters uses the form from which that cluster was begun, which needn't be its own lowest. Except under its clusters, a species is described below as it is with no outer waters.", "outer_waters": "The learned potential searched about 250 arrangements of the outer waters on that form, and B3LYP-D4 relaxed the whole of the likeliest cluster in which the solute keeps its protons and ligands. Its vibrations are from one-sided differences of DFT's forces, less the potential's estimate of their anharmonic error. A solute X has the chemical potential of X(H₂O)₁₂, less that of (H₂O)₁₂ at a twelfth of the liquid's concentration. One minimum so stands for the liquid's many arrangements. Bound waters may come off as it relaxes, which leaves more than 12 outer ones, and those further ones are subtracted at water's own chemical potential. The solute's conformation isn't searched again among the waters, so it may keep an inner hydrogen bond that they would really open. A free ligand, or an ion with only water's ligands, usually has the mean of two or three independent searches. Any CCSD(T) value with outer waters is ωB97M-V's, plus what CCSD(T) changes in the reaction without them, in which each proton is for this counted as H₃O⁺ less H₂O. There is none if a species has another form among the waters.", "free_energies": "All methods share the terms for nuclear motion: a rigid rotor with B3LYP-D4's unscaled harmonic vibrations, from differences of its forces, with Grimme's free-rotor entropy for modes under about 100 cm⁻¹. Small imaginary wavenumbers, which waters' nearly free turns often give, count as real. The terms include the spin's multiplicity and the symmetry number, which for a complex and its clusters is that of its donors on the nearest ideal polyhedron, halved if it's chiral and its ligand isn't. A linear complex has the whole molecule's, if that is larger. Other forms, conformers and orbital degeneracy aren't counted. Solutes are at 1 mol/L, and water is the pure liquid.", "stand_ins": "So it searched again, with a closed-shell element standing in for the centre, for the outer waters of [TaO(OH)₃(H₂O)₂], and for the outer waters of [Ta(CH₃O₃S)(OH)₄(H₂O)]. DFT relaxed both results with the real element, and the second was taken if it was clearly lower or a new form.", "energies": "Final energies are single points by PySCF, in the def2-TZVPD basis with density fitting, in SMD's continuum of water at 25 °C, with SMD18's radii for Br and I and at least 2 Å for each metal. Elements past Kr have def2's scalar-relativistic core potentials, and there is no other relativity, no spin–orbit coupling and no counterpoise correction. The second continuum is C-PCM, with 1.2 times the van der Waals radii (1.32 Å for H, and at least 2.4 Å for metals) and no surface tensions. The values in a vacuum are on the same structures. There most ions with two or more negative charges don't bind their last electrons, which only the basis holds in. CCSD(T) is a composite estimate of its basis limit in a vacuum, with ωB97M-V's solvation energy added: Hartree–Fock in quadruple zeta, MP2's correlation extrapolated from triple and quadruple zeta (both by PySCF), and Psi4's DLPNO-CCSD(T) less its local MP2 in triple zeta, with its normal cut-offs, but for a tight one on pairs and looser ones on triples. The bases are jun-cc-pV(n+d)Z for H, B to F and Al to Cl, cc-pwCVnZ for the d block, and aug-cc-pwCVnZ less its highest diffuse shell for the heavier p block, with core potentials from Cu on. The d block's outer cores and the heavier p block's d shells are correlated, and other cores are frozen. On 14 small reactions of ours, the local approximation was 0.014 eV (0.6% of their mean size) from canonical CCSD(T) on average, and at most 0.04 eV (3%), and bound every complex a little too weakly. The local approximation can err more for a metal's oxo ions than for other species. On seven such reactions it was within 0.04 eV of canonical CCSD(T) for four, and off by 1.0, 2.2 and 2.3 powers of ten for the rest, the last being for HMnO₄'s pKa with no outer waters, which it puts at −2.0 against the canonical −4.3 (about 50% off).", "water": "With outer waters, a water molecule's chemical potential is the step from (H₂O)₁₂ to (H₂O)₁₃, by the means of about 16 searches of each. Without them, it's that of one molecule in the continuum, at 55.34 mol/L.", "protons": "With outer waters, the proton's chemical potential is calculated, as the step from (H₂O)₁₂ to H⁺(H₂O)₁₂. Without them it isn't calculated: its hydration free energy is −1112.5 kJ/mol, which Tissandier and colleagues derived from measurements (as given by Kelly, Cramer and Truhlar, J. Phys. Chem. B 111, 408).", "properties": "Charges, spins and Wiberg's bond orders are of ωB97M-V's orbitals in SMD, in intrinsic atomic orbitals that are built on the free atoms' Hartree–Fock orbitals. The frontier levels are that calculation's too, where the lowest empty one is often a diffuse state, and the dipole is about the centre of mass.", "tests": "Of 464 species that were searched again with twice the starts, 13 came out over 14 kJ/mol lower with outer waters, which is 2.5 powers of ten in a constant, and 13 as much higher. The largest fall was 25 kJ/mol. Of 925 searches of outer waters on ions that had several, 1 ended over 25 kJ/mol above their middle one, or the lower of two. Such a stray is left out, but wouldn't be noticed in a complex with a ligand, which nearly always has only one. In 189 reactions with no outer waters, ωB97M-V/def2-QZVPPD was 2.9 kJ/mol from the main method on average (4.2% of their free energies' mean size). In 189 reactions with no outer waters, ωB97M-V by Psi4 was 0.9 kJ/mol from the main method on average (1.3% of their free energies' mean size).", "runs": "The runs below include those on rival forms, whose warnings needn't apply to the forms that are used."}, "results": [{"model": "with 12 outer waters", "equation": "[TaO(OH)₃(H₂O)₂] + CH₃O₃S⁻ + H⁺ ⇌ [Ta(CH₃O₃S)(OH)₄(H₂O)] + H₂O", "known_error": "We found too few measured constants of this sort to check it. As a rough guide, this is the check of our binding constants. Against 553 binding constants that were measured, or follow from measured constants, ωB97M-V's values with 12 outer waters were 2.5 powers of ten off on average (50% of their mean size), with a mean error of +1.8.", "scatter": "Independent searches of one solute's outer waters scatter by about 6 kJ/mol, which here is a standard deviation of about 1.4 in the value.", "log₁₀ K of exchange": {"ωB97M-V": 3.9, "PBE0-D3(BJ)": 3.5, "r²SCAN-D4": 2.9}}, {"model": "with no outer waters", "equation": "[TaO(OH)₃(H₂O)₂] + CH₃O₃S⁻ + H⁺ ⇌ [Ta(CH₃O₃S)(OH)₄(H₂O)] + H₂O", "known_error": "We found too few measured constants of this sort to check it. As a rough guide, this is the check of our binding constants. Against 553 binding constants that were measured, or follow from measured constants, ωB97M-V's values with no outer waters were 9.3 powers of ten off on average (185% of their mean size), with a mean error of +9.3.", "log₁₀ K of exchange": {"ωB97M-V": 3.5, "PBE0-D3(BJ)": 6.2, "r²SCAN-D4": 5.2, "LC-ωPBE-D3(BJ)": 6.7}, "in_another_continuum": {"ωB97M-V in C-PCM": 7.0}}], "free_energy's_parts_kJ_per_mol": {"ωB97M-V energy in a vacuum": -1528.8, "ωB97M-V SMD solvation": 334.4, "the protons' cited hydration": 1112.5, "B3LYP-D4 nuclear motion, with spin and symmetry": 62.0, "total with no outer waters": -19.9, "ωB97M-V change to the model with outer waters": -2.4, "total with 12 outer waters": -22.3}, "species": [{"species": "[TaO(OH)₃(H₂O)₂]", "spin": "singlet", "coordination_number": 6, "shape": "distorted octahedral", "opposite_each_other": ["H₂O and O", "H₂O and OH", "OH and OH"], "bonds_to_the_centre": [{"donor": "O", "B3LYP-D4_lengths_Å": [1.771], "ωB97M-V_bond_orders": [1.7]}, {"donor": "OH", "B3LYP-D4_lengths_Å": [1.96, 1.98, 1.981], "ωB97M-V_bond_orders": [0.83, 0.78, 0.77]}, {"donor": "H₂O", "B3LYP-D4_lengths_Å": [2.268, 2.445], "ωB97M-V_bond_orders": [0.3, 0.19]}], "ωB97M-V_charges_e": {"Ta": 1.89, "OH, on average": -0.46, "H₂O, on average": 0.16, "O": -0.81}, "most_positive_proton": {"on": "O", "ωB97M-V_charge_e": 0.441, "B3LYP-D4_bond_length_Å": 0.971}, "ωB97M-V_levels_eV": {"highest filled": -10.552, "lowest empty": 0.612}, "ωB97M-V_dipole_D": 18.75, "ωB97M-V_SMD_solvation_energy_kJ_per_mol": -246.6, "CCSD_T1_diagnostic": 0.0189, "B3LYP-D4_zero_point_energy_kJ_per_mol": 237.2, "symmetry_number": 1, "searched": {"relaxations by the learned potential": 264, "constitutions ranked by DFT": 14, "forms that DFT began to relax": 7}, "other_forms": [{"form": "[Ta(OH)₅(H₂O)]", "spin": "singlet", "shape": "octahedral", "donors": {"OH": 5, "H₂O": 1}, "free_energy_above_it_with_no_outer_waters_kJ_per_mol": {"ωB97M-V": -6.3, "PBE0-D3(BJ)": -4.6, "r²SCAN-D4": -7.1, "LC-ωPBE-D3(BJ)": -8.1}}, {"form": "[Ta(OH)₅]", "spin": "singlet", "shape": "trigonal bipyramidal", "donors": {"OH": 5}, "free_energy_above_it_with_no_outer_waters_kJ_per_mol": {"ωB97M-V": 4.1, "PBE0-D3(BJ)": -0.4, "r²SCAN-D4": 3.8, "LC-ωPBE-D3(BJ)": -0.5}}], "forms_compared_with_outer_waters": {"about": "Each is from its own search, and as DFT left it. Their free energies are by ωB97M-V and the learned potential's vibrations, and are unsure by about 10 kJ/mol. ", "forms": [{"form": "[TaO(OH)₃(H₂O)₂]", "spin": "singlet", "shape": "octahedral", "donors": {"OH": 3, "H₂O": 2, "O": 1}, "free_energy_kJ_per_mol": 0}, {"form": "[Ta(OH)₅(H₂O)]", "spin": "singlet", "shape": "octahedral", "donors": {"OH": 5, "H₂O": 1}, "free_energy_kJ_per_mol": 1}]}, "its_clusters_with_outer_waters": [{"hydrogen_bonds_given_to_the_outer_waters": 6, "hydrogen_bonds_taken_from_them": 4, "ωB97M-V_charge_on_them_e": 0.1, "B3LYP-D4_bonds_to_the_centre_Å": {"O": [1.796], "OH": [1.96, 1.962, 2.007], "H₂O": [2.196, 2.381]}, "ωB97M-V_chemical_potential_less_that_with_no_outer_waters_kJ_per_mol": -24.8}, {"hydrogen_bonds_given_to_the_outer_waters": 7, "hydrogen_bonds_taken_from_them": 6, "ωB97M-V_charge_on_them_e": 0.1, "B3LYP-D4_bonds_to_the_centre_Å": {"O": [1.787], "OH": [1.928, 1.988, 2.009], "H₂O": [2.242, 2.423]}, "ωB97M-V_chemical_potential_less_that_with_no_outer_waters_kJ_per_mol": -14.5}]}, {"species": "CH₃O₃S⁻", "spin": "singlet", "ωB97M-V_most_negative_donor's_charge_e": -1.08, "ωB97M-V_levels_eV": {"highest filled": -9.793, "lowest empty": 1.113}, "ωB97M-V_dipole_D": 5.96, "ωB97M-V_SMD_solvation_energy_kJ_per_mol": -288.1, "CCSD_T1_diagnostic": 0.0158, "B3LYP-D4_zero_point_energy_kJ_per_mol": 131.2, "symmetry_number": 3, "searched": {"relaxations by the learned potential": 132, "constitutions ranked by DFT": 1, "forms that DFT began to relax": 1}, "its_clusters_with_outer_waters": [{"hydrogen_bonds_given_to_the_outer_waters": 0, "hydrogen_bonds_taken_from_them": 5, "ωB97M-V_charge_on_them_e": -0.29, "ωB97M-V_chemical_potential_less_that_with_no_outer_waters_kJ_per_mol": 7.9}, {"hydrogen_bonds_given_to_the_outer_waters": 0, "hydrogen_bonds_taken_from_them": 7, "ωB97M-V_charge_on_them_e": -0.35, "ωB97M-V_chemical_potential_less_that_with_no_outer_waters_kJ_per_mol": 8.9}, {"hydrogen_bonds_given_to_the_outer_waters": 0, "hydrogen_bonds_taken_from_them": 5, "ωB97M-V_charge_on_them_e": -0.28, "ωB97M-V_chemical_potential_less_that_with_no_outer_waters_kJ_per_mol": 6.8}]}, {"species": "[Ta(CH₃O₃S)(OH)₄(H₂O)]", "spin": "singlet", "coordination_number": 6, "shape": "distorted octahedral", "opposite_each_other": ["H₂O and OH", "OH and OH", "OH and sulfuryl O of CH₃O₃S"], "bonds_to_the_centre": [{"donor": "sulfuryl O of CH₃O₃S", "B3LYP-D4_lengths_Å": [2.164], "ωB97M-V_bond_orders": [0.42]}, {"donor": "OH", "B3LYP-D4_lengths_Å": [1.912, 1.919, 1.928, 1.94], "ωB97M-V_bond_orders": [0.98, 0.94, 0.93, 0.89]}, {"donor": "H₂O", "B3LYP-D4_lengths_Å": [2.272], "ωB97M-V_bond_orders": [0.29]}], "ωB97M-V_charges_e": {"Ta": 1.99, "CH₃O₃S": -0.66, "OH, on average": -0.38, "H₂O": 0.19}, "most_positive_proton": {"on": "O", "ωB97M-V_charge_e": 0.444, "B3LYP-D4_bond_length_Å": 0.971}, "ωB97M-V_levels_eV": {"highest filled": -10.862, "lowest empty": 0.648}, "ωB97M-V_dipole_D": 12.65, "ωB97M-V_SMD_solvation_energy_kJ_per_mol": -169.5, "CCSD_T1_diagnostic": 0.0177, "B3LYP-D4_zero_point_energy_kJ_per_mol": 334.9, "symmetry_number": 1, "searched": {"relaxations by the learned potential": 176, "constitutions ranked by DFT": 22, "forms that DFT began to relax": 9}, "B3LYP-D4_harmonic_wavenumbers_cm⁻¹": "34 44 102 109 126 159 167 171 185 195 202 217 227 235 250 270 294 302 319 335 348 357 458 495 512 520 535 543 560 596 603 638 649 695 763 830 970 977 995 1105 1222 1339 1397 1406 1566 3059 3178 3186 3566 3740 3792 3807 3821 3822", "B3LYP-D4_atoms_Å": "Ta 0.000 0.000 0.000; O -0.966 -2.617 -2.505; S -2.121 -1.840 -2.056; C -2.597 -0.761 -3.370; O -1.726 -0.920 -0.926; O -3.274 -2.628 -1.666; H -2.901 -1.387 -4.220; H -1.735 -0.136 -3.634; H -3.436 -0.144 -3.022; O -0.315 -0.764 1.724; O 1.568 0.990 0.493; O 0.258 0.879 -2.079; O 0.910 -1.469 -0.855; O -1.273 1.457 0.143; H 0.065 -1.607 2.021; H 2.129 1.509 -0.103; H 0.147 1.837 -2.197; H 1.036 0.615 -2.598; H 0.497 -2.045 -1.531; H -2.088 1.569 -0.368", "its_clusters_with_outer_waters": [{"hydrogen_bonds_given_to_the_outer_waters": 5, "hydrogen_bonds_taken_from_them": 4, "ωB97M-V_charge_on_them_e": 0.24, "B3LYP-D4_bonds_to_the_centre_Å": {"sulfuryl O of CH₃O₃S": [2.189], "OH": [1.903, 1.929, 1.935, 1.958], "H₂O": [2.213]}, "ωB97M-V_chemical_potential_less_that_with_no_outer_waters_kJ_per_mol": -16.2}], "the_first_cluster's_B3LYP-D4_atoms_Å": "Ta 0.000 0.000 0.000; O -1.313 -2.192 -2.769; S -2.357 -1.341 -2.193; C -2.660 -0.020 -3.325; O -1.858 -0.682 -0.935; O -3.615 -2.018 -1.932; H -2.985 -0.465 -4.275; H -1.728 0.544 -3.452; H -3.447 0.619 -2.907; O -0.234 -0.958 1.627; O 1.726 0.734 0.476; O 0.237 1.127 -1.890; O 0.713 -1.479 -1.067; O -1.173 1.459 0.465; H 0.331 -1.735 1.904; H 2.373 1.065 -0.216; H 0.267 2.125 -1.807; H 0.951 0.853 -2.522; H 0.175 -1.905 -1.766; H -1.968 1.813 -0.020; O 0.252 3.781 -1.639; H -0.006 3.947 -0.696; H -0.546 3.989 -2.173; O -3.248 2.590 -0.788; H -3.931 1.968 -1.081; H -2.920 3.020 -1.611; O -0.297 4.012 1.047; H -0.632 3.088 1.006; H 0.632 3.902 1.355; O 2.315 0.425 -3.452; H 2.387 0.477 -4.416; H 2.678 -0.459 -3.173; O 3.178 -1.828 -2.243; H 3.872 -1.470 -1.640; H 2.345 -1.780 -1.716; O 5.008 -0.611 -0.503; H 4.574 -0.810 0.355; H 4.655 0.273 -0.738; O 3.416 -0.981 1.802; H 3.773 -0.568 2.604; H 2.785 -0.320 1.423; O 3.523 1.635 -1.282; H 3.184 1.357 -2.161; H 3.427 2.616 -1.256; O 1.492 -2.869 2.355; H 2.276 -2.293 2.177; H 1.556 -3.591 1.710; O 2.374 3.365 1.588; H 2.674 3.735 0.731; H 2.173 2.431 1.383; O 2.891 4.283 -1.054; H 3.346 5.059 -1.413; H 1.984 4.285 -1.437; O -2.163 3.879 -3.010; H -2.605 4.700 -3.277; H -2.141 3.331 -3.812"}], "run_times": ["a search by a learned potential (OrbMol-v2, with a cheap continuum), with single points by B3LYP-D4 in C-PCM water in PySCF, 3 runs (3 to 14 atoms): 18 to 81 s each on 8 vCPUs (AMD EPYC, Intel Xeon).", "relaxation of the likeliest forms by B3LYP-D4 in C-PCM water, in PySCF, 2 runs (14 to 23 atoms): 387 to 990 s each on 8 vCPUs (AMD EPYC).", "a search by a learned potential (OrbMol-v2, with a cheap continuum), with single points and forces by B3LYP-D4 in C-PCM water in PySCF, 2 runs (20 to 26 atoms): 181 to 599 s each on 8 vCPUs (AMD EPYC).", "relaxation of the likeliest forms by B3LYP-D4 in C-PCM water, in PySCF, 3 runs (3 to 11 atoms): 17 to 43 s each on 4 vCPUs (AMD EPYC, Intel Xeon).", "vibrations by B3LYP-D4 in C-PCM water, in PySCF, 3 runs (3 to 11 atoms): 5 to 230 s each on 4 vCPUs (AMD EPYC, Intel Xeon).", "def2-TZVPD single points in PySCF, in four functionals in SMD water, and in ωB97M-V also in C-PCM and a vacuum, 11 runs (3 to 23 atoms): 11 to 1,601 s each on 4 vCPUs (AMD EPYC, Intel Xeon).", "vibrations by B3LYP-D4 in C-PCM water, in PySCF, 3 runs (14 to 20 atoms): 143 to 562 s each on 16 vCPUs (AMD EPYC).", "a search for forms with more bound waters by a learned potential (OrbMol-v2, with a cheap continuum), with single points by B3LYP-D4 in C-PCM water in PySCF, 2 runs (17 to 23 atoms): 41 to 55 s each on 8 vCPUs (AMD EPYC, Intel Xeon).", "a search of outer waters by a learned potential (OrbMol-v2, with a cheap continuum), 8 runs (44 to 56 atoms): 566 to 1,195 s each on 32 vCPUs (AMD EPYC, Intel Xeon).", "relaxation with outer waters by B3LYP-D4 in C-PCM water, in PySCF, 13 runs (44 to 56 atoms): 409 to 1,204 s each on 16 vCPUs (AMD EPYC, Intel Xeon).", "a search of outer waters by a learned potential (OrbMol-v2, with a cheap continuum), with a closed-shell stand-in for the centre, 5 runs (50 to 56 atoms): 758 to 1,773 s each on 32 vCPUs (AMD EPYC, Intel Xeon).", "def2-TZVPD single points in PySCF, in three functionals in SMD water, 7 runs (44 to 50 atoms): 560 to 1,145 s each on 16 vCPUs (AMD EPYC).", "vibrations with outer waters by B3LYP-D4 in C-PCM water, in PySCF, 10 runs (44 to 56 atoms): 1,268 to 3,262 s each on 32 vCPUs (AMD EPYC, Intel Xeon).", "def2-TZVPD single points in PySCF, in three functionals in SMD water (56 atoms): 921 s on 32 vCPUs (AMD EPYC)."]}